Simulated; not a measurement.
{"material": "amorphous SiO₂/largely crystalline HfO₂ with an oxide layer of 50% Ti and 50% U", "family": "dipole layers between amorphous silica and largely crystalline hafnia", "design": {"dopant": "U", "codopant": "Ti", "share": 50}, "added_cations_1e14_per_cm2": {"Ti": 3.63, "U": 3.63}, "method": "Learned potentials made this structure. NEP89 quenched the two films, and PET-MAD relaxed them, and then, with every mass set to 25 u, melted the middle of the stack at 5000 K, held it at 3200 K for 4.5 ps, cooled it to 1400 K in 9 ps and then to 100 K, and relaxed it. r²SCAN at 500 eV (PAW, Γ point, dipole correction) then relaxed it for up to 12 steps, towards 0.12 eV/Å. Atoms tagged 0 stayed where the potentials put them, and those tagged 2 moved as one body. The undoped stacks' and crystalline oxides' values were calculated beforehand in the DFT code, with the same PAW files. A threshold shift is the vacuum step of a blank, which is the same stack with a layer of HfO₂, less this stack's.", "check_against_measurements": "This method missed its check: for six elements, differences between mean shifts were 0.32 V off, where 0.25 was allowed and predicting no change gives 0.44. That supports a large change's direction, and not its size. The other quantities are unchecked. Measured with Ti alone, in other stacks: about +0.25 V for 1 nm of its oxide (Maeng et al., Applied Physics Letters 96, 082905, 2010). No measured shift was compared for U.", "limits": "There is no silicon channel, gate metal or fixed charge, and the layer was put at the interface by hand. The potentials have no explicit long-range electrostatics. PET-MAD's energies favour large dipoles more than r²SCAN's do, so it probably exaggerates differences between layers. The slab's free faces can set its gap. The melt's height is fixed by an assumed volume for each oxide, which the added thickness mostly repeats.", "note": "This is one small glass. Its step scatters from glass to glass by 0.6 to 1.2 V, depending on the layer, so only the mean of many is a prediction. A state's shares are as the DFT code divides it among the atoms, and another division would give other shares.", "zero_of_the_shifts": "The blank only adds HfO₂ to HfO₂, which should shift nothing, yet its vacuum step lies 0.26 ± 0.05 V from that of the stack with no layer, for an unknown cause. So the zero of these shifts is unsure by about that much, and those from the blank were mostly more negative than the measured ones. This layer's mean shift is negative from the blank and positive from the stack with no layer, so the calculation doesn't show which way it moves a threshold.", "threshold_shift_of_all_cells_V": {"mean": -0.193, "standard_error": 0.068, "cells": 116, "mean_from_the_stack_with_no_layer": 0.072}, "r2SCAN": {"vacuum_step_hafnia_less_silica_eV": -1.299, "slab_gap_eV": 1.769, "highest_filled_state_shares": {"O": 0.94, "Si": 0.0, "Hf": 0.03, "Ti": 0.0, "U": 0.02}, "lowest_empty_state_shares": {"O": 0.13, "Si": 0.0, "Hf": 0.01, "Ti": 0.0, "U": 0.86}, "threshold_shift_V": -0.478, "largest_force_left_eV_per_angstrom": 0.077, "dopants": {"Ti": {"effective_coordination_number": 3.88, "oxygen_bond_angstrom": 1.85, "share_of_its_oxygens_on_Si": 0.44, "share_of_its_oxygens_on_Hf": 0.56}, "U": {"effective_coordination_number": 3.91, "oxygen_bond_angstrom": 1.973, "share_of_its_oxygens_on_Si": 0.06, "share_of_its_oxygens_on_Hf": 0.78}}, "Si_O_Si_bridges": 43, "oxygens_on_one_Si": 10, "O_O_bonds": 0}, "structure_from_the_learned_potentials": {"cell_angstrom": [10.5, 10.5, 30.0], "elements": "O O Si O Si Si Si O O O O Si O O O O O O O Si O Si O Si O Si Si O O Si O Si O O O O O Si O O Si O Si Si O O Si O O O O Si Si O O O Si O Si O O O O O O O O Si O Si Si O O O O O Hf O O Hf Hf Hf O O Hf O O O O O Hf O O Hf Hf Hf Hf O O O O O Hf O Hf O O O Hf O O O O O O O Hf Hf Hf Hf Hf O Hf Hf O O O O O O Hf O O Hf O O O Hf O O Hf O O O Ti O O O O O O O Ti O O Ti U O O U O O U O Ti O O O U O O O", "tags": "1010111001001001011010101001001001000011101110100000010011100111011000101121211111112112222112121211112112212112222211111121211111112111122111111111111111111111111111111111", "positions_angstrom": [[0.538, 7.84, 12.256], [4.858, 1.587, 7.574], [5.124, 7.015, 9.415], [4.294, 5.002, 6.653], [2.861, 4.137, 12.616], [4.813, 2.467, 10.888], [2.64, 9.508, 14.433], [9.667, 4.363, 6.057], [8.791, 8.791, 8.2], [10.498, 1.516, 17.37], [9.619, 6.216, 7.72], [8.195, 3.984, 6.678], [5.086, 8.925, 18.496], [8.882, 0.385, 5.106], [7.023, 5.058, 6.322], [8.706, 2.833, 10.621], [2.601, 3.229, 5.841], [6.662, 7.017, 12.177], [6.112, 2.894, 9.961], [2.325, 1.642, 5.942], [4.208, 9.608, 15.003], [7.65, 1.052, 5.952], [9.847, 0.911, 14.469], [9.894, 7.629, 8.457], [5.32, 1.584, 12.158], [5.708, 5.776, 6.91], [1.197, 8.036, 6.181], [9.155, 6.186, 12.46], [0.794, 8.129, 7.778], [0.125, 5.529, 6.627], [6.072, 8.263, 9.939], [8.999, 10.402, 8.206], [2.305, 1.253, 7.545], [0.587, 6.291, 14.442], [0.942, 1.291, 5.199], [7.701, 0.554, 7.504], [5.988, 5.991, 8.497], [3.509, 1.893, 8.452], [7.86, 0.821, 12.008], [8.454, 8.591, 11.356], [6.161, 5.6, 11.578], [0.524, 9.231, 5.328], [6.841, 8.39, 11.384], [6.43, 0.556, 12.677], [2.254, 5.671, 12.46], [8.339, 3.732, 8.275], [1.486, 6.911, 13.214], [3.242, 3.494, 8.461], [4.696, 9.592, 7.018], [5.389, 7.23, 6.248], [7.774, 2.646, 5.899], [4.857, 0.524, 6.317], [4.173, 8.086, 6.926], [7.318, 5.048, 10.554], [3.883, 7.493, 8.419], [3.593, 0.827, 5.333], [7.59, 3.644, 9.781], [5.214, 2.8, 18.641], [9.63, 7.444, 11.535], [1.544, 5.079, 7.287], [6.196, 0.616, 5.418], [1.712, 3.008, 12.492], [3.911, 3.695, 11.435], [10.046, 7.192, 9.995], [0.556, 6.672, 5.56], [9.157, 0.42, 9.705], [4.825, 6.1, 10.716], [10.387, 0.167, 5.686], [2.803, 8.039, 6.065], [2.924, 4.26, 7.056], [9.068, 1.32, 11.041], [10.269, 0.291, 7.296], [5.002, 2.796, 21.635], [8.511, 0.946, 22.012], [6.088, 4.52, 23.07], [5.722, 0.455, 17.17], [1.813, 6.266, 24.047], [4.976, 6.265, 21.747], [2.138, 10.032, 18.32], [1.519, 6.415, 20.445], [8.639, 4.58, 19.966], [7.034, 9.627, 18.135], [2.428, 4.533, 20.644], [8.498, 8.078, 22.103], [9.498, 1.018, 23.825], [0.578, 0.988, 20.719], [2.033, 6.125, 18.534], [6.086, 1.02, 23.078], [8.284, 2.768, 24.172], [3.143, 8.018, 24.009], [6.976, 6.272, 22.452], [3.048, 7.886, 20.201], [0.517, 4.226, 16.706], [1.813, 9.764, 24.051], [4.08, 8.04, 22.184], [6.977, 2.769, 22.453], [1.785, 2.639, 20.166], [8.282, 6.262, 24.168], [7.618, 2.808, 20.445], [10.433, 1.161, 11.849], [5.258, 3.459, 15.984], [10.164, 3.129, 19.835], [9.5, 4.518, 23.812], [2.939, 5.175, 16.398], [10.015, 2.581, 15.752], [3.139, 1.016, 23.998], [0.062, 2.76, 23.109], [8.526, 4.527, 22.07], [6.976, 9.77, 22.456], [0.482, 8.158, 20.793], [2.536, 6.398, 22.236], [8.282, 9.764, 24.178], [0.061, 6.266, 23.112], [0.06, 9.764, 23.12], [6.086, 8.02, 23.079], [0.773, 4.513, 24.885], [4.004, 4.507, 22.15], [4.059, 1.029, 22.14], [3.862, 9.976, 17.116], [9.138, 1.301, 20.069], [5.349, 5.122, 14.712], [1.361, 2.413, 14.958], [9.498, 8.018, 23.821], [9.001, 7.971, 20.114], [3.141, 4.52, 23.997], [7.934, 8.762, 14.174], [10.097, 6.035, 19.64], [2.552, 9.713, 22.168], [7.807, 1.026, 18.545], [10.009, 9.811, 19.15], [7.434, 6.335, 16.96], [5.039, 9.773, 21.63], [0.773, 1.018, 24.894], [0.292, 10.092, 17.248], [6.627, 0.486, 14.295], [7.946, 2.351, 16.177], [7.746, 4.632, 18.09], [1.812, 2.765, 24.045], [0.772, 8.012, 24.892], [4.901, 5.646, 19.321], [1.637, 9.833, 20.276], [0.492, 7.932, 17.222], [3.072, 1.005, 20.322], [2.541, 2.672, 22.201], [5.932, 8.609, 14.616], [6.024, 9.501, 12.289], [1.774, 9.812, 15.773], [5.921, 4.659, 12.838], [5.11, 7.102, 14.321], [6.474, 8.379, 16.304], [2.259, 0.145, 13.335], [5.49, 5.958, 16.759], [8.346, 10.328, 14.848], [3.393, 1.39, 16.403], [9.458, 3.941, 14.29], [9.134, 5.633, 14.224], [6.552, 2.531, 17.494], [2.499, 7.999, 13.857], [8.019, 7.771, 18.288], [4.156, 6.862, 18.257], [9.305, 6.23, 16.161], [8.74, 9.917, 16.581], [2.996, 3.236, 16.352], [2.412, 3.017, 18.278], [1.042, 1.505, 13.264], [7.531, 9.522, 20.253], [7.346, 5.588, 14.972], [3.836, 1.501, 9.98], [0.763, 6.134, 16.834], [3.331, 7.909, 16.937], [3.577, 4.088, 14.087], [7.623, 6.323, 20.512]]}, "structure_after_r2SCAN": {"cell_angstrom": [10.5, 10.5, 30.0], "elements": "O O Si O Si Si Si O O O O Si O O O O O O O Si O Si O Si O Si Si O O Si O Si O O O O O Si O O Si O Si Si O O Si O O O O Si Si O O O Si O Si O O O O O O O O Si O Si Si O O O O O Hf O O Hf Hf Hf O O Hf O O O O O Hf O O Hf Hf Hf Hf O O O O O Hf O Hf O O O Hf O O O O O O O Hf Hf Hf Hf Hf O Hf Hf O O O O O O Hf O O Hf O O O Hf O O Hf O O O Ti O O O O O O O Ti O O Ti U O O U O O U O Ti O O O U O O O", "tags": "1010111001001001011010101001001001000011101110100000010011100111011000101121211111112112222112121211112112212112222211111121211111112111122111111111111111111111111111111111", "positions_angstrom": [[0.6, 7.904, 12.22], [4.858, 1.587, 7.574], [5.141, 7.035, 9.405], [4.294, 5.002, 6.653], [2.935, 4.208, 12.556], [4.863, 2.481, 10.864], [2.76, 9.569, 14.347], [9.667, 4.363, 6.057], [8.791, 8.791, 8.2], [10.646, 1.573, 17.324], [9.619, 6.216, 7.72], [8.195, 3.984, 6.678], [5.211, 8.961, 18.412], [8.882, 0.385, 5.106], [7.023, 5.058, 6.322], [8.763, 2.868, 10.622], [2.601, 3.229, 5.841], [6.742, 7.06, 12.141], [6.164, 2.896, 9.944], [2.325, 1.642, 5.942], [4.319, 9.674, 14.928], [7.65, 1.052, 5.952], [9.996, 0.974, 14.436], [9.894, 7.629, 8.457], [5.384, 1.607, 12.138], [5.708, 5.776, 6.91], [1.197, 8.036, 6.181], [9.227, 6.24, 12.439], [0.794, 8.129, 7.778], [0.125, 5.529, 6.627], [6.107, 8.285, 9.903], [8.999, 10.402, 8.206], [2.305, 1.253, 7.545], [0.718, 6.358, 14.395], [0.942, 1.291, 5.199], [7.701, 0.554, 7.504], [5.988, 5.991, 8.497], [3.509, 1.893, 8.452], [7.958, 0.867, 12.032], [8.516, 8.635, 11.311], [6.23, 5.643, 11.552], [0.524, 9.231, 5.328], [6.905, 8.422, 11.329], [6.508, 0.596, 12.653], [2.328, 5.738, 12.377], [8.339, 3.732, 8.275], [1.586, 6.98, 13.14], [3.242, 3.494, 8.461], [4.696, 9.592, 7.018], [5.389, 7.23, 6.248], [7.774, 2.646, 5.899], [4.857, 0.524, 6.317], [4.173, 8.086, 6.926], [7.366, 5.073, 10.526], [3.883, 7.493, 8.419], [3.593, 0.827, 5.333], [7.631, 3.657, 9.778], [5.342, 2.827, 18.551], [9.691, 7.493, 11.511], [1.544, 5.079, 7.287], [6.196, 0.616, 5.418], [1.777, 3.086, 12.443], [3.995, 3.734, 11.401], [10.092, 7.192, 9.985], [0.556, 6.672, 5.56], [9.165, 0.437, 9.699], [4.874, 6.142, 10.729], [10.387, 0.167, 5.686], [2.803, 8.039, 6.065], [2.924, 4.26, 7.056], [9.136, 1.355, 11.023], [10.269, 0.291, 7.296], [5.17, 2.857, 21.558], [8.673, 1.003, 21.929], [6.251, 4.58, 22.992], [5.853, 0.515, 17.101], [1.976, 6.326, 23.969], [5.148, 6.323, 21.671], [2.269, 10.075, 18.236], [1.671, 6.473, 20.39], [8.801, 4.635, 19.889], [7.177, 9.683, 18.068], [2.572, 4.596, 20.562], [8.662, 8.136, 22.021], [9.662, 1.077, 23.746], [0.725, 1.034, 20.651], [2.17, 6.208, 18.456], [6.25, 1.079, 22.999], [8.448, 2.827, 24.093], [3.306, 8.078, 23.93], [7.139, 6.332, 22.374], [3.216, 7.92, 20.12], [0.688, 4.268, 16.664], [1.977, 9.823, 23.972], [4.252, 8.096, 22.119], [7.14, 2.828, 22.374], [1.932, 2.7, 20.115], [8.446, 6.321, 24.089], [7.784, 2.868, 20.363], [10.523, 1.194, 11.796], [5.326, 3.484, 15.914], [10.33, 3.189, 19.77], [9.663, 4.578, 23.734], [3.067, 5.249, 16.316], [10.144, 2.636, 15.712], [3.302, 1.075, 23.92], [0.225, 2.819, 23.03], [8.69, 4.585, 21.992], [7.14, 9.829, 22.377], [0.639, 8.221, 20.71], [2.711, 6.455, 22.164], [8.445, 9.823, 24.1], [0.224, 6.325, 23.033], [0.224, 9.823, 23.042], [6.249, 8.079, 23.001], [0.937, 4.572, 24.806], [4.174, 4.571, 22.081], [4.226, 1.086, 22.066], [3.983, 10.023, 17.034], [9.296, 1.358, 19.993], [5.444, 5.192, 14.667], [1.503, 2.465, 14.91], [9.662, 8.078, 23.742], [9.158, 8.027, 20.038], [3.304, 4.579, 23.918], [8.071, 8.835, 14.107], [10.256, 6.091, 19.549], [2.725, 9.769, 22.087], [7.927, 1.091, 18.468], [10.132, 9.875, 19.07], [7.583, 6.369, 16.914], [5.207, 9.831, 21.549], [0.936, 1.078, 24.816], [0.42, 10.143, 17.184], [6.704, 0.507, 14.268], [8.076, 2.375, 16.076], [7.891, 4.668, 18.014], [1.976, 2.824, 23.967], [0.935, 8.072, 24.814], [5.024, 5.71, 19.258], [1.803, 9.895, 20.212], [0.597, 7.98, 17.187], [3.224, 1.065, 20.236], [2.713, 2.734, 22.122], [6.055, 8.654, 14.545], [6.114, 9.543, 12.245], [1.883, 9.849, 15.684], [6.018, 4.704, 12.817], [5.194, 7.155, 14.279], [6.586, 8.449, 16.224], [2.387, 0.216, 13.258], [5.631, 6.007, 16.726], [8.457, 10.404, 14.791], [3.501, 1.437, 16.391], [9.609, 3.983, 14.238], [9.244, 5.667, 14.186], [6.688, 2.564, 17.413], [2.614, 8.072, 13.75], [8.148, 7.825, 18.208], [4.293, 6.932, 18.191], [9.462, 6.253, 16.124], [8.862, 9.969, 16.521], [3.099, 3.276, 16.295], [2.554, 3.096, 18.22], [1.146, 1.558, 13.196], [7.681, 9.574, 20.169], [7.465, 5.638, 14.933], [3.863, 1.516, 9.982], [0.946, 6.203, 16.74], [3.434, 7.955, 16.85], [3.655, 4.194, 14.026], [7.785, 6.373, 20.434]]}, "run_times": ["melt and quench of 2 cells with the learned potential PET-MAD, 64 runs (172 atoms): 2,239 to 7,518 s each on 4 vCPUs (AMD EPYC, Intel Xeon).", "r²SCAN relaxation, 127 runs (172 atoms): 419 to 7,161 s each on 16 vCPUs (AMD EPYC, Intel Xeon).", "HSE06 single point, 3 runs (172 atoms): 728 to 854 s each on 16 vCPUs (AMD EPYC)."]}